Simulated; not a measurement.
{"formula": "La3In4Ge", "space_group": "I4/mcm", "property": "dilute substitutional solute", "of": {"solute": "As"}, "method": {"name": "r²SCAN supercell, relaxed in a fixed cell and corrected for its strain", "program": "dft", "known_error": "In pure non-magnetic metals, plain r²SCAN missed 22 measured heats of solution by 0.13 eV on average and up to 0.5, 32 changes of volume by 0.6 Å³ and up to 3.8, with transition metals' the worst, and 18 bindings with a vacancy by 0.07 eV and up to 0.2, and all three heats at saturation were 0.3 to 0.7 eV too high; no compound was checked."}, "notes": ["One atom of As took the place of one of Ge or In or La in a supercell of 64 atoms that repeats every 12.3 Å, and the atoms were relaxed in the fixed cell. Each of four unlike sites was calculated.", "An element's sites are numbered in the order in which the structure lists them."], "values": {"replaces": "Ge", "heat_of_solution_from_its_element_eV": -2.44, "chemical_potential_of_the_replaced_atom_for_that_heat_from_its_element_eV": -0.89, "heat_of_solution_at_saturation_eV": 0.2, "change_of_volume_Å3_per_solute_atom": -0.7}, "structure": {"cell": {"a": 8.683, "c": 12.168}, "sites": [["La", "4a", 0, 0, 0.25], ["La", "8h", 0.166, 0.666, 0], ["In", "16l", 0.1423, 0.6423, 0.3149], ["Ge", "4c", 0, 0, 0]], "relaxed_in": "r²SCAN", "starting_structure": "a calculated one from the Materials Project"}, "ground_state": {"method": "r²SCAN", "program": "dft", "energy_above_hull_meV_per_atom": 10, "magnetic_order": "none"}, "notes_on_the_results": {"notes": ["Its heat of solution on Ge is −2.44 eV, counted from black As (space group Cmce, not its usual form), so dissolving it gives off heat. That is for the growth of the host that favours the solute most, with a chemical potential, counted from the element at 0 K, of −0.89 eV for Ge, in equilibrium with solid La₄Ge₃ (structure by analogy), solid LaIn₂ from the Materials Project and solid La₂InGe₂ from the Materials Project. The heat would be −1.62 eV on In, 1.65 eV on La2 and 1.98 eV on La1, in the growth that favours each. At saturation the heat on Ge is 0.20 eV, with chemical potentials, counted from the elements at 0 K, of −2.64 eV for As and −0.89 eV for Ge, in equilibrium with solid La₄Ge₃ (structure by analogy), solid LaIn₂ from the Materials Project, solid La₂InGe₂ from the Materials Project and solid LaAs from the Materials Project. That heat depends on how stable solid La₄Ge₃ really is, for which only a predicted structure was used. The higher the heat at saturation, the less dissolves.", "With the As on Ge, relaxing moves the nearest atoms: 6 La by 0.06 Å inwards. The As stays on the site, and as nearest neighbours has 6 La at 2.98 to 3.18 Å. By the cell's stress and the host's bulk modulus, each atom of As would shrink the crystal by 0.7 Å³, or 2% of a mean atom's volume. This state has no moments, and no run started with one on the solute.", "On In the As would change the volume by −9.5 Å³, and has 4 In at 2.88 to 3.75 Å and 6 La at 3.12 to 3.63 Å. On La2 it would change the volume by +4.4 Å³, ends 1.18 Å off the site, and has 2 Ge at 2.49 Å and 2 In at 2.73 Å. On La1 it would change the volume by −6.0 Å³, ends 1.23 Å off the site, and has 1 Ge at 2.36 Å.", "No site between the atoms was calculated. Each cell was relaxed again after the As had been pushed 0.3 Å off its place, so that no symmetry could hold it. That lowered the cell's energy by 0.86 eV for the lone As on La1, and the results above are for that form. A lower form may still have been missed. Zero-point motion and the entropy of vibrations are left out."]}, "run_times": {"this_property": ["Choice of a supercell: 2 s on 16 vCPUs (AMD EPYC).", "r²SCAN single point, 8 runs: from 12 s (16 atoms, 300 k-points) to 6.0 min (64 atoms, 75 k-points) on 16 vCPUs (AMD EPYC), summing to 16 min.", "r²SCAN relaxation in a fixed cell, 13 runs (64 atoms, 16 k-points): from 30 s (5 steps) to 4.0 min (10 steps) on 16 vCPUs (AMD EPYC), summing to 24 min.", "Together these used 11 vCPU-hours.", "Its runs, timed or not, include those on the perfect crystal, but not any shared ones behind its elements' energies and its competing phases."]}}